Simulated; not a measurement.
{"formula": "K2EuNb5O15", "space_group": "Pbam", "property": "magnetic ground state among collinear orders", "method": {"name": "r²SCAN", "program": "dft", "known_error": "On compounds whose moments are Eu's in our tests, it told rightly whether a magnet has a net moment or is an antiferromagnet in 40 of 65, gave a net moment to 25 of the 51 antiferromagnets, and gave moments to all 6 that have no magnetic order. Its competing phases and elements may have used any of our builds. Put on one zero, their energies agreed within 0.13 meV per atom in nine of ten, but about one magnetic run in fifty ended in another state."}, "notes": ["The moments are spins alone, and a site's is that within a sphere whose radius is about 0.4 of its atom's shortest bond.", "A label such as O6 counts that element's sites, in the structure's order.", "r²SCAN puts Eu's filled 4f levels too high, which narrows the gap of a compound of divalent Eu or closes it, and its volume can be 5% too small. It also binds trivalent Eu too weakly, by about 0.6 eV for each Eu atom beyond its usual error, in our test against measurement.", "Beside the open 4f shell of trivalent Ce, Eu or Yb, the gap in r²SCAN usually opens at the 4f levels, and was 4 to 8 times too narrow in our tests on five oxides."], "caution": "Some of these results are doubtful; see the notes after them.", "values": {"magnetic_order": "ferromagnetic", "kind_of_order_is_decided_in_this_method": false, "net_moment_μB_per_formula_unit": 6.0, "magnetisation_T": 0.23, "site_moments_μB": {"Eu": 6.09, "O6": -0.07}, "list_of_orders_from_another_structure_or_filling": [{"order": "parallel spins with another filling of the orbitals", "energy_meV_per_magnetic_atom": -92}, {"order": "spins opposed in none of the Eu–Eu pairs at 3.91 Å and half at 8.90 Å", "energy_meV_per_magnetic_atom": -92}, {"order": "spins opposed in none of the Eu–Eu pairs at 3.91 Å and all at 8.90 Å", "energy_meV_per_magnetic_atom": -91}, {"order": "parallel spins", "energy_meV_per_magnetic_atom": 0}, {"order": "spins opposed in all of the Eu–Eu pairs at 3.91 Å and all at 8.90 Å", "energy_meV_per_magnetic_atom": 26}]}, "structure": {"cell": {"a": 12.525, "b": 12.668, "c": 3.901}, "sites": [["K", "4g", 0.1652, 0.3228, 0], ["Eu", "2a", 0, 0, 0], ["Nb", "2d", 0, 0.5, 0.5], ["Nb", "4h", 0.0723, 0.7891, 0.5], ["Nb", "4h", 0.2154, 0.0785, 0.5], ["O", "2c", 0, 0.5, 0], ["O", "4g", 0.0837, 0.8129, 0], ["O", "4g", 0.1899, 0.0737, 0], ["O", "4h", 0.0045, 0.6547, 0.5], ["O", "4h", 0.0691, 0.1528, 0.5], ["O", "4h", 0.1128, 0.9499, 0.5], ["O", "4h", 0.1604, 0.4936, 0.5], ["O", "4h", 0.2151, 0.7145, 0.5]], "relaxed_in": "r²SCAN", "starting_structure": "a calculated one from the Materials Project"}, "ground_state": {"method": "r²SCAN", "program": "dft", "energy_above_hull_meV_per_atom": 4}, "notes_on_the_results": {"notes": ["By their coarse meshes of k-points, the list's energies can be several meV off.", "The runs in the list of orders had another structure, spin state or filling of the orbitals than the ground state, so their energies don't measure the coupling of its spins.", "The crystal's relaxation began in space group P4/mbm with 46 atoms in the primitive cell, and didn't keep that symmetry.", "Its Eu has a moment of about 6 μB, which marks it as trivalent, or nearly so. The real trivalent ion has no moment in its ground state, since its orbital moment, which is left out here, cancels its spin. r²SCAN also puts its one empty majority-spin 4f level at or just above the Fermi level, which closes any real gap or makes it far too narrow.", "The magnetic order is undecided, since no other order was obtained on this structure. The values are for the one that reached it.", "This is the lowest state found from 17 collinear starts. The list's distances and energies, per Eu, are from rougher runs with fewer k-points, on the structure to which parallel spins first relaxed. The lowest of them is this state. The list leaves out further states, from +0.4 up. In the list, the states at 0 and +26 are metals.", "Parallel spins gain 209 meV per Eu on leaving the crystal's symmetry, under which the electrons share a degenerate level's orbitals equally. That comes from filling some of those orbitals rather than others, together with the distortion, and mostly from the filling if the atoms hardly move. No other order was obtained there, so none is compared with it.", "Spin–orbit coupling, which the search of orders leaves out, splits an f shell's levels by itself, so the real crystal may gain nothing by distorting."]}}